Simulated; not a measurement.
{"formula": "Fe7Al", "space_group": "I4/mmm", "property": "magnetic ground state among collinear orders", "method": {"name": "r²SCAN", "program": "dft", "known_error": "On metals of V to Ni other than oxides and halides in our tests, it told rightly whether a magnet has a net moment or is an antiferromagnet in 82 of 96, made strong magnets' net moments 14% too large on average, and gave moments to 13 of 22 that have no magnetic order. Its competing phases and elements may have used one too. Put on one zero, their energies agreed within 0.13 meV per atom in nine of ten, but about one magnetic run in fifty ended in another state."}, "notes": ["The moments are spins alone, and a site's is that within a sphere whose radius is about 0.4 of its atom's shortest bond.", "A label such as Fe1 counts that element's sites, in the structure's order.", "Moments that are too large can reverse the polarisation's sign, as they do in iron.", "r²SCAN puts the magnetic metals Cr, Fe and Co too low in energy beside many of their compounds, so one that has been made can seem unstable, most of all where that element is among its competing phases.", "In our tests r²SCAN made most magnetic metals' net moments too large, a few by over half. A weak moment can be several times too large, and even a large one may not be real."], "caution": "Some of these results are doubtful; see the notes after them.", "structure": {"cell": {"a": 4.067, "c": 11.473}, "sites": [["Fe", "2a", 0, 0, 0], ["Fe", "4e", 0, 0, 0.2523], ["Fe", "8g", 0, 0.5, 0.1286], ["Al", "2b", 0, 0, 0.5]], "relaxed_in": "r²SCAN", "starting_structure": "a calculated one from the Alexandria database"}, "values": {"magnetic_order": "ferromagnetic", "kind_of_order_is_decided_in_this_method": true, "net_moment_μB_per_formula_unit": 17.6, "magnetisation_T": 2.16, "site_moments_μB": {"Fe1": 2.57, "Fe2": 2.7, "Fe3": 2.69, "Al": -0.15}, "spin_polarisation_at_fermi_level_percent": -27, "list_of_orders": [{"order": "parallel spins", "energy_meV_per_magnetic_atom": 0}, {"order": "spins opposed in none of the Fe2–Fe3 pairs at 2.45 Å, none at 2.48 Å and half of the Fe1–Fe3 pairs at 2.51 Å", "energy_meV_per_magnetic_atom": 92}, {"order": "spins opposed in 1/4 of the Fe2–Fe3 pairs at 2.45 Å, 1/4 at 2.48 Å and 1/4 of the Fe1–Fe3 pairs at 2.51 Å", "energy_meV_per_magnetic_atom": 158}, {"order": "spins opposed in all of the Fe2–Fe3 pairs at 2.45 Å, none at 2.48 Å and none of the Fe1–Fe3 pairs at 2.51 Å", "energy_meV_per_magnetic_atom": 222}]}, "ground_state": {"method": "r²SCAN", "program": "dft", "energy_above_hull_meV_per_atom": 5}, "notes_on_the_results": {"notes": ["By their coarse meshes of k-points, the list's energies can be several meV off.", "The polarisation is averaged over about 0.1 eV, and is negative since it favours the minority spin.", "This is the lowest state found from 22 collinear starts. The list's distances and energies, per Fe, are from rougher runs with fewer k-points, on the structure relaxed from parallel spins. With the two compared states relaxed and with the full k-points, the best other state lies 89 meV per Fe higher. The list leaves out further states, from +171 up."]}}